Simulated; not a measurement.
{"film": "amorphous In–Zn oxide (In:Zn = 1:2)", "atoms_in_a_cell": {"In": 24, "Zn": 48, "O": 84}, "method": "Plane-wave PAW calculations in our DFT code, on periodic amorphous cells of about 72 metal atoms, which a learned potential quenched and r²SCAN relaxed. The other methods are single points there, and the nuclei are at rest. DD-PBE0 has 1/ε∞ of exact exchange, and HISS is a double range-separated hybrid. DD-RSH-CAM has Thomas and Fermi's range here, counting the d shells, which isn't fitted to ε(q) as the published method's is. In the gaps that share is 0.249 and that range 1.29 Å⁻¹, while for ε∞ DD-PBE0's share is 1.11 over r²SCAN's ε∞ of the cell. The structures are from the one k-point (¼, ¼, ¼), and the levels and masses from a 2×2×2 mesh that includes Γ. Permittivities are by perturbation theory, with the field on a shifted 2×2×2 mesh. The middle of the smooth cutoff is at 540 eV, or 510 in the hybrids and 570 in TASK, and the ageing's trials were at 330.", "film's_making": "The film is modelled by 7 cubic, periodic and stoichiometric cells of 156 atoms, with no surface and no hydrogen of their own. A learned potential cooled each from a melt, at 10 K/ps from 1,900 to 700 K, at no pressure. 1 more of this film's cells was dropped for beginning to crystallise. r²SCAN relaxed the cells to zero pressure, though a cube keeps a shear stress of about 1 GPa, and aged them: it put a vacancy (neutral, and +2) or a proton at each O, or a hydride beside each metal atom, relaxed, undid that and relaxed again, and kept any form that was over 0.04 eV lower with no O–O or metal–metal bond. A wider search can still find lower ones. A sputtered or ALD film isn't made so, and its structure may differ.", "definitions": "The gap is from the highest filled level to the lowest empty one. The former is a localised tail state, so it isn't a Tauc gap. An edge's zero is the electrostatic potential within 0.5 Å of the O nuclei, less the free atom's, as a mean. It depends on the PAW datasets, so only changes between films in one method mean anything. Those aren't band offsets, since the zero moves with O's neighbours, as a core level does. The mass is the mean of three at the conduction band's minimum, with no carriers. The ions' part is harmonic and at fixed strain, and one soft mode can raise it greatly, so a film's is its cells' median. A metal atom is bonded to each O within 2.65 Å for In, 2.4 for Ga and 2.5 for Zn. The number of atoms that a state is spread over is the inverse of the sum of their shares' squares. Bragg strength is the mean of the three largest |⟨exp(ik·r)⟩|², and crystal-like atoms are counted by Steinhardt's q₆, each for the more ordered of the cations and the anions. A cell that passed 0.35 or 25% was dropped.", "known_errors": "In one cell of InGaZnO₄, Γ alone gave gaps within 0.05 eV (1.1%) of this mesh's in r²SCAN, TASK, HSE06, PBE0, DD-RSH-CAM and G₀W₀, and finer meshes raised r²SCAN's ε∞ by 0.4%. G₀W₀'s gap there, at Γ, was 21% wider from HSE06 than from r²SCAN. Before any ageing, eight cells of InGaZnO₄ that were three times as large had mean gaps at Γ 11 ± 4% narrower in r²SCAN and 7 ± 2% in HSE06 than eight of this size (with standard errors). So the gap isn't converged in size, probably since a larger cell holds a deeper tail state. In r²SCAN those cells were 1.3 ± 0.8% denser, and their mean bonds 0.1 to 0.2% longer. For ten cells drawn at random across the films, r²SCAN in VASP (at 600 eV, with its own PAW datasets) gave gaps at Γ 1.2 to 2.7% narrower than our DFT code's, and pressures of 0.8 to 1.1 GPa, which our DFT code's stiffnesses turn into 0.8 to 1.2% more volume. With harder datasets, at 750 eV and Γ alone, one of them had −0.6 GPa.", "lab_check": "Against measured films, r²SCAN's densities of InGaZnO₄, In₂O₃ and Ga₂O₃ were 2.3% off and the peaks of six bond lengths 0.9% (root mean squares), within our bars of 5 and 2%. Ten measured gaps, of eight compositions from In:Ga:Zn 1:0:1 to Ga₂O₃, were compared with the nearest of ours. On average HSE06's were 21% too narrow, which misses our bar of 15%, r²SCAN's 56%, TASK's 25% and those of G₀W₀ on r²SCAN 6%, while HISS's were 8% too wide, DD-PBE0's 9% and DD-RSH-CAM's 34%. A measured gap is an extrapolated onset, which leaves out the tail states that set these. HSE06's changes with composition were off by 18% of the measured changes (0.14 eV), within our bar of 50%. With no bar set, for InGaZnO₄ and Ga₂O₃ the root of DD-PBE0's ε∞ was 3 to 5% under the refractive index at 620 to 980 nm, and that ε∞ with the ions' part was 1 and 10% over the static permittivity. The masses and edges weren't checked.", "cell": 3, "structure_in_r²SCAN": {"cube's_side_Å": 12.443, "positions_Å": ["In 10.592 8.410 9.466", "In 11.038 9.483 0.606", "In 5.056 5.477 3.575", "In 7.862 5.160 1.893", "In 4.389 9.124 11.478", "In 3.691 8.253 5.025", "In 1.564 10.972 12.432", "In 4.371 0.373 0.654", "In 3.747 6.131 0.561", "In 11.463 12.065 10.371", "In 7.637 11.254 12.121", "In 4.371 1.969 7.982", "In 4.240 10.809 7.485", "In 0.754 7.379 4.873", "In 8.310 9.636 2.305", "In 1.150 4.330 12.103", "In 12.364 4.168 5.976", "In 4.179 10.036 2.284", "In 0.990 7.573 1.877", "In 10.496 12.428 1.875", "In 11.950 1.108 4.568", "In 1.344 0.515 7.229", "In 11.877 5.222 9.511", "In 2.927 2.772 5.174", "Zn 1.979 1.196 10.664", "Zn 8.950 11.800 5.146", "Zn 3.383 5.295 9.757", "Zn 8.354 1.851 3.640", "Zn 1.402 10.305 5.617", "Zn 8.074 1.944 6.962", "Zn 2.552 0.153 3.085", "Zn 1.306 7.269 7.780", "Zn 8.750 4.673 11.021", "Zn 6.064 7.799 1.431", "Zn 6.906 9.203 9.567", "Zn 5.779 2.548 2.853", "Zn 11.335 3.590 2.362", "Zn 11.213 11.302 7.121", "Zn 10.634 6.581 3.033", "Zn 7.706 1.819 0.527", "Zn 6.326 9.754 5.039", "Zn 8.170 6.657 8.882", "Zn 4.973 0.341 4.759", "Zn 6.789 11.914 7.324", "Zn 1.737 3.411 8.517", "Zn 6.219 6.991 6.776", "Zn 0.708 1.614 1.209", "Zn 3.298 5.395 6.477", "Zn 5.422 12.323 10.411", "Zn 7.981 7.126 4.306", "Zn 8.263 7.834 11.985", "Zn 0.877 7.718 11.102", "Zn 8.645 9.127 6.812", "Zn 11.102 2.140 8.483", "Zn 10.951 2.726 11.941", "Zn 4.220 7.956 8.414", "Zn 6.312 4.163 8.680", "Zn 10.769 6.379 12.434", "Zn 1.505 4.805 3.200", "Zn 2.087 10.372 9.492", "Zn 10.504 6.752 6.316", "Zn 6.638 3.990 5.639", "Zn 9.107 4.462 7.732", "Zn 3.190 3.236 1.789", "Zn 4.402 2.902 11.442", "Zn 6.767 11.954 2.666", "Zn 8.959 11.327 8.775", "Zn 9.590 4.101 4.567", "Zn 10.575 9.435 4.373", "Zn 0.583 10.621 3.071", "Zn 8.936 1.648 10.190", "Zn 5.942 6.524 10.626", "O 7.806 7.626 2.383", "O 4.696 8.903 6.722", "O 2.556 2.068 3.261", "O 11.247 7.529 1.486", "O 3.210 3.614 7.172", "O 3.900 1.026 11.096", "O 3.658 0.988 6.077", "O 6.484 10.392 1.471", "O 7.159 5.205 10.056", "O 8.262 2.918 5.281", "O 9.826 4.841 2.745", "O 12.248 3.682 8.072", "O 7.607 3.009 2.111", "O 1.517 6.512 0.151", "O 8.574 0.091 6.981", "O 8.815 5.990 0.094", "O 6.144 7.505 8.766", "O 10.801 10.469 9.010", "O 3.053 6.442 8.123", "O 7.317 8.205 5.736", "O 7.572 10.222 8.047", "O 0.880 2.116 5.906", "O 10.337 10.283 2.559", "O 1.861 4.712 5.125", "O 4.657 6.363 5.480", "O 2.160 11.026 7.580", "O 4.607 3.660 9.632", "O 11.510 4.741 11.629", "O 8.454 0.069 1.340", "O 6.261 2.693 7.365", "O 7.753 10.730 4.031", "O 11.104 1.965 1.280", "O 2.344 1.577 8.748", "O 6.308 7.959 11.886", "O 9.988 10.320 5.997", "O 2.144 0.274 1.085", "O 1.497 4.718 9.972", "O 1.992 9.259 11.125", "O 3.289 5.141 2.469", "O 0.024 0.058 2.832", "O 4.109 8.200 1.054", "O 9.632 7.697 7.709", "O 4.043 6.716 10.942", "O 7.256 5.277 7.200", "O 1.163 11.820 10.501", "O 0.026 9.279 4.390", "O 9.166 2.622 8.432", "O 0.156 11.844 5.763", "O 2.447 10.773 3.831", "O 8.582 8.193 10.102", "O 5.258 0.036 8.484", "O 0.098 6.152 3.320", "O 0.854 2.272 11.771", "O 7.179 5.373 4.031", "O 3.750 10.772 0.281", "O 4.574 12.110 2.738", "O 0.080 7.273 9.267", "O 1.916 8.466 6.295", "O 5.783 5.778 1.555", "O 4.819 2.370 1.164", "O 10.946 1.632 10.378", "O 0.014 6.338 6.521", "O 0.716 9.610 1.377", "O 11.521 11.469 0.004", "O 11.433 3.166 4.301", "O 9.951 7.534 4.567", "O 5.011 3.524 4.444", "O 5.156 8.901 3.707", "O 3.954 9.660 9.345", "O 9.887 0.641 3.975", "O 2.354 7.683 3.505", "O 3.242 4.162 12.349", "O 9.801 5.375 9.391", "O 8.853 12.164 10.476", "O 8.921 9.574 0.226", "O 11.845 0.381 8.183", "O 6.119 10.501 10.797", "O 5.581 11.342 5.912", "O 0.777 3.731 1.727", "O 6.567 1.027 3.838", "O 10.257 4.831 6.220", "O 6.379 0.569 12.077", "O 11.340 8.115 11.415", "O 8.794 2.865 11.699"], "greatest_shear_stress_from_being_held_cubic_GPa": 0.9}, "network_in_r²SCAN": {"percent_of_atoms_by_their_number_of_bonds": {"In": {"5": 38, "6": 58, "7": 4}, "Zn": {"4": 81, "5": 17, "6": 2}, "O": {"3": 4, "4": 90, "5": 6}}, "bonds'_quartiles_Å": {"In–O": [2.13, 2.169, 2.222], "Zn–O": [1.952, 1.987, 2.03]}, "percent_of_linked_polyhedra_that_share": {"a corner": 79, "an edge": 21, "a face": 0}, "radius_of_a_cell's_widest_void_to_the_nuclei_Å": 2.5, "Bragg_strength": 0.2, "percent_of_crystal-like_atoms": 11, "mean_Bader_charges_e": {"In": 1.92, "Zn": 1.29, "O": -1.28}}, "edge_states_in_HSE06": {"highest_filled": {"atoms_that_it_is_spread_over": 15, "percent_on": {"In": 1, "Zn": 16, "O": 82}}, "lowest_empty": {"atoms_that_it_is_spread_over": 144, "percent_on": {"In": 22, "Zn": 31, "O": 47}}}, "warnings_on_these_values": ["permittivities: soft_polar_mode"], "values": {"gap, in eV": {"r²SCAN": 0.9, "TASK": 1.78, "HSE06": 1.99, "HISS": 2.89, "DD-PBE0": 2.67, "DD-RSH-CAM": 3.49, "G₀W₀ on r²SCAN": 2.28}, "valence edge against a reference at the O atoms, in eV": {"r²SCAN": -10.07, "TASK": -10.58, "HSE06": -10.9, "HISS": -11.92, "DD-PBE0": -11.3, "DD-RSH-CAM": -12.17}, "conduction edge against a reference at the O atoms, in eV": {"r²SCAN": -9.16, "TASK": -8.8, "HSE06": -8.91, "HISS": -9.03, "DD-PBE0": -8.63, "DD-RSH-CAM": -8.68}, "electron's effective mass, in m₀": {"r²SCAN": 0.191, "TASK": 0.248, "HSE06": 0.227}, "optical permittivity ε∞": {"r²SCAN": 4.57, "DD-PBE0": 4.05}, "ions' part of the static permittivity": {"r²SCAN": 13.0}, "density, in g/cm³": {"r²SCAN": 6.24}, "mean In–O bond, in Å": {"r²SCAN": 2.196}, "mean Zn–O bond, in Å": {"r²SCAN": 2.014}, "mean number of bonds of In": {"r²SCAN": 5.67}, "mean number of bonds of Zn": {"r²SCAN": 4.21}, "mean number of bonds of O": {"r²SCAN": 4.02}}, "ageing_in_r²SCAN": {"trials": 324, "of_which_lowered_the_cell": 0, "lower_forms_taken": 0, "each_cell's_fall_in_energy_eV": [0.0], "like_trials_afterwards_at_random_sites": 24, "falls_of_over_0.04_eV_in_those": []}, "note_on_the_runs": "A run of the ageing, or of its test, holds dozens to hundreds of relaxations, of which only the longest gives the steps and atoms below. A figure in a warning there is one run's.", "run_times": ["anneals by molecular dynamics, and relaxations with a learned potential, and not DFT, 7 runs (156 atoms): 128 to 1,186 s each on one shared H100.", "r²SCAN relaxation of the atoms and the volume, in our DFT code (156 atoms): 32 s on 16 vCPUs (AMD EPYC).", "r²SCAN relaxations that age the cell, in our DFT code (155 atoms): 903 s on one H200.", "permittivities by perturbation theory, in r²SCAN and then DD-PBE0, in our DFT code (156 atoms): 126 s on one H200.", "single points in r²SCAN, TASK, HSE06, HISS, DD-PBE0, DD-RSH-CAM, with the search for lower states, in our DFT code (156 atoms): 157 s on one H200.", "G₀W₀ on r²SCAN, in our DFT code (156 atoms): 33 s on one H200.", "effective masses by perturbation theory, in r²SCAN, TASK and HSE06, in our DFT code (156 atoms): 21 s on one H200.", "r²SCAN relaxations that test the cell's ageing, in our DFT code (155 atoms): 118 s on one H200."]}